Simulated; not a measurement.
{"formula": "GaTe", "space_group": "C2/m", "property": "one free layer's structure and bands, and the energy to peel it off the crystal", "method": {"name": "r²SCAN+rVV10, with HSE06 for the gap that is marked so", "program": "dft", "known_error": "In our tests its exfoliation energies lay within the wide scatter of measurements for three crystals and 35% under the one measurement for a fourth, the gaps of 11 monolayers were on average a fifth narrower than tunnelling spectra give on a substrate (which itself narrows them), and the ionisation energies of three dichalcogenides were within 0.15 eV of the usual values on a substrate, so that with the narrow gaps their affinities came out 0.4 to 0.6 eV too large, while wide-gap BN's ionisation energy was 1.5 eV too small. Those tests were all without HSE06."}, "notes": ["Here k is in the reciprocal vectors of the layer's cell.", "The layer's other figures leave out spin–orbit coupling.", "The shortest contact between the crystal's layers is Te–Te.", "The layer was relaxed with about 14 Å of vacuum between its images, keeping its symmetry, and wasn't tested for distortions or unstable vibrations. Its cell is converged to about 0.3% by its stress, with any steps made between relaxations in fixed cells.", "The space group and the ground state are the bulk crystal's, as are the sizes of the errors in the later notes, though their warnings about the method hold for the layer too.", "The remaining notes are on the crystal's structure and ground state.", "The gap in r²SCAN+rVV10 is typically 20 to 30% too narrow, by our tests."], "caution": "Some of these results are doubtful; see the notes after them.", "structure": {"free_layer": {"layer_group_in_its_standard_setting": "c2/m11", "cell": {"a": 4.07, "b": 11.923, "gamma": 99.83}, "columns": ["element", "x", "y", "height_Å"], "atoms": [["Ga", 0.6843, 0.3685, -1.346], ["Ga", 0.3185, 0.6371, -1.075], ["Ga", 0.0495, 0.099, -0.329], ["Ga", 0.9505, 0.901, 0.329], ["Ga", 0.6815, 0.3629, 1.075], ["Ga", 0.3157, 0.6315, 1.346], ["Te", 0.2295, 0.4591, -2.694], ["Te", 0.5744, 0.1488, -1.961], ["Te", 0.8841, 0.7682, -1.853], ["Te", 0.1159, 0.2318, 1.853], ["Te", 0.4256, 0.8512, 1.961], ["Te", 0.7705, 0.5409, 2.694]], "relaxed_in": "r²SCAN+rVV10"}, "bulk_crystal": {"cell": {"a": 17.595, "b": 4.084, "c": 10.542, "beta": 105.27}, "sites": [["Ga", "4i", 0.0629, 0, 0.0825], ["Ga", "4i", 0.2604, 0, 0.6987], ["Ga", "4i", 0.3623, 0, 0.5829], ["Te", "4i", 0.0409, 0, 0.3254], ["Te", "4i", 0.3395, 0, 0.3248], ["Te", "4i", 0.345, 0, 0.9481]], "relaxed_in": "r²SCAN+rVV10", "starting_structure": "a measured one from the Crystallography Open Database"}}, "values": {"exfoliation_energy_meV_per_Å2": 14.6, "exfoliation_energy_meV_per_atom": 59, "layer_band_gap_eV": 1.83, "layer_gap_is_direct": true, "layer_valence_top_at": "k = (0, 0.5)", "layer_conduction_bottom_at": "k = (0, 0.5)", "layer_band_gap_hse06_eV": 2.23, "layer_band_gap_with_spin_orbit_eV": 1.75, "layer_ionisation_energy_eV": 5.23, "layer_electron_affinity_eV": 3.4, "layer_magnetic_order": "none", "layer_thickness_between_outermost_nuclei_Å": 5.39, "layer_strain_when_freed_percent": {"least": -0.6, "greatest": -0.3}, "layer_spacing_in_the_crystal_Å": 7.57, "shortest_contact_between_layers_Å": 4.0}, "ground_state": {"method": "r²SCAN+rVV10", "program": "dft", "energy_above_hull_meV_per_atom": 0, "magnetic_order": "none"}, "notes_on_the_results": {"notes": ["Where the edges lie is less sure than the gap, since other valleys may come close.", "In HSE06, by the DFT code, at the same positions and without spin–orbit coupling, the layer's gap is 2.23 eV, direct or nearly so. The crystal's gap in HSE06 is 1.68 eV.", "In the DFT code's r²SCAN+rVV10, the layer's gap is 1.75 eV with spin–orbit coupling and 1.83 eV without."]}, "run_times": {"this_property": ["r²SCAN+rVV10 single point, 6 runs (12 atoms): from 16 s (48 k-points) to 51 s (12 k-points, cell with vacuum) on 4 vCPUs, summing to 2.8 min.", "r²SCAN+rVV10 single point, 7 runs (12 atoms, 48 k-points): 6 to 21 s each on 16 vCPUs (AMD EPYC), summing to 1.7 min.", "r²SCAN+rVV10 relaxation in a fixed cell, 5 runs (12 atoms, 12 k-points, cell with vacuum): from 27 s (3 steps) to 99 s (4 steps) on 16 vCPUs, summing to 4.7 min.", "r²SCAN+rVV10 single point with band energies, 4 runs (12 atoms, 12 k-points): from 19 s (bands at 58 k-points) to 50 s (bands at 58 k-points, cell with vacuum) on 16 vCPUs (AMD EPYC), summing to 2.4 min.", "HSE06 single point with band energies, 2 runs (12 atoms): 1.8 min (60 k-points, bands at 5 k-points) and 3.8 min (12 k-points, bands at 2 k-points, cell with vacuum) on 32 vCPUs (AMD EPYC).", "r²SCAN+rVV10+SOC single point with band energies (12 atoms, 12 k-points, bands at 9 k-points, cell with vacuum): 2.5 min on 16 vCPUs (Intel Xeon).", "Together these used 6.2 vCPU-hours."]}}